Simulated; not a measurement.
{"formula": "Hf4FeRu3", "space_group": "Pmmm", "property": "magnetic ground state among collinear orders", "method": {"name": "r²SCAN", "program": "dft", "known_error": "On metals of V to Ni other than oxides and halides in our tests, it told rightly whether a magnet has a net moment or is an antiferromagnet in 82 of 96, made strong magnets' net moments 14% too large on average, and gave moments to 13 of 22 that have no magnetic order. Its competing phases and elements may have used any of our builds. Put on one zero, their energies agreed within 0.13 meV per atom in nine of ten, but about one magnetic run in fifty ended in another state."}, "notes": ["The moments are spins alone, and a site's is that within a sphere whose radius is about 0.4 of its atom's shortest bond.", "A label such as Hf3 counts that element's sites, in the structure's order.", "The values with spin–orbit coupling rest on a further run, with no atom moved and the spins started along c. All the others leave it out.", "r²SCAN puts the magnetic metals Cr, Fe and Co too low in energy beside many of their compounds, so one that has been made can seem unstable, most of all where that element is among its competing phases.", "Plain r²SCAN's moments in the antiferromagnetic metals that we tested were about right where the measured ones are large, but 1 to 2 μB too high where those are about 2 μB or less. Plain r²SCAN also gives moments, small or large, to many metals that have no magnetic order."], "caution": "Some of these results are doubtful; see the notes after them.", "values": {"magnetic_order": "antiferromagnetic", "kind_of_order_is_decided_in_this_method": true, "net_moment_μB_per_formula_unit": 0.0, "site_moments_μB": {"Hf3": [0.06, -0.06], "Fe": [1.08, -1.08]}, "with_spin_orbit": {"sizes_of_spin_moments_μB": {"Fe": 1.08}}, "without_it_on_the_same_k_points": {"sizes_of_spin_moments_μB": {"Fe": 1.07}}, "list_of_orders": [{"order": "spins opposed in none of the Fe–Fe pairs at 3.21 Å, all at 4.54 Å and none at 9.06 Å", "energy_meV_per_magnetic_atom": -18.5}, {"order": "spins opposed in none of the Fe–Fe pairs at 3.21 Å, all at 4.54 Å and half at 9.06 Å", "energy_meV_per_magnetic_atom": -18.1}, {"order": "the ground state's order (spins opposed in none of the Fe–Fe pairs at 3.21 Å, all at 4.54 Å and all at 9.06 Å)", "energy_meV_per_magnetic_atom": -16.9}, {"order": "spins opposed in none of the Fe–Fe pairs at 3.21 Å, none at 4.54 Å and all at 9.06 Å", "energy_meV_per_magnetic_atom": -1.7}, {"order": "parallel spins on Fe (0.8 μB on Fe)", "energy_meV_per_magnetic_atom": 0}, {"order": "spins opposed in all of the Fe–Fe pairs at 3.21 Å, none at 4.54 Å and none at 9.06 Å (0.7 μB on Fe)", "energy_meV_per_magnetic_atom": 22}]}, "structure": {"cell": {"a": 3.22, "b": 4.535, "c": 9.066}, "sites": [["Hf", "1a", 0, 0, 0], ["Hf", "1c", 0, 0, 0.5], ["Hf", "2r", 0, 0.5, 0.2447], ["Fe", "1f", 0.5, 0.5, 0], ["Ru", "1h", 0.5, 0.5, 0.5], ["Ru", "2s", 0.5, 0, 0.2489]], "relaxed_in": "r²SCAN", "starting_structure": "a calculated one from the Alexandria database"}, "ground_state": {"method": "r²SCAN", "program": "dft", "energy_above_hull_meV_per_atom": 22}, "notes_on_the_results": {"notes": ["By their coarse meshes of k-points, the list's energies can be several meV off.", "Spins are parallel out to 3.22 Å, and opposed in all of the Fe–Fe pairs at 4.54 Å and in all at 5.56 Å. The spins form alternating (011) layers, 4.1 Å apart.", "This is the lowest state found from 16 collinear starts. The list's distances and energies, per Fe, are from rougher runs with fewer k-points, on the structure relaxed from parallel spins. With the two compared states relaxed and with the full k-points, this state lies 20 meV per Fe below parallel spins. The order that is lowest in the list ends 2.5 meV per Fe above this one. The list leaves out further states, from +24 up."]}}